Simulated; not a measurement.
{"formula": "Ca4SnSe5", "space_group": "C2/m", "property": "refractive index and optical absorption", "method": {"name": "r²SCAN+rVV10 by independent particles, moved to HSE06's gap, without excitons, local fields, phonons or spin–orbit coupling", "program": "dft", "known_error": "In our tests on 54 crystals with direct gaps over 1.2 eV, it missed the refractive index measured below the gap by 3% on average, while Abbe numbers were about a quarter too high, and absorption near the edge was often only half the measured."}, "notes": ["The onsets share the error of HSE06's gap. In our tests on 150 semiconductors to which it gave 1 to 4 eV, HSE06 missed the measured gap by 0.3 eV on average, and was up to about 1 eV too narrow in ionic ones.", "Coordinates of k are in the reciprocal axes of the conventional cell.", "The remaining notes are on the crystal's structure and ground state.", "The gap in r²SCAN+rVV10 is typically 20 to 30% too narrow, by our tests."], "caution": "Some of these results are doubtful; see the notes after them.", "values": {"refractive_index_at_long_wavelengths": 2.53, "electronic_permittivity": 6.39, "refractive_index_at_589_nm": 2.72, "refractive_index_at_589_nm_by_polarisation": {"at 58° from c": 2.71, "along b": 2.72, "at 29° from a": 2.74}, "birefringence_at_long_wavelengths": 0.015, "birefringence_at_589_nm": 0.03, "abbe_number": null, "onset_of_direct_absorption_at_1_per_μm_eV": 2.95, "onset_above_band_gap_eV": 0.46, "onset_of_direct_absorption_at_10_per_μm_eV": 3.54, "direct_absorption_at_589_nm_per_μm": 0, "efficiency_of_an_ideal_solar_cell_0.5_μm_thick_by_direct_absorption_percent": 4.5}, "structure": {"cell": {"a": 13.953, "b": 4.191, "c": 10.306, "beta": 119.58}, "sites": [["Ca", "4i", 0.202, 0, 0.798], ["Ca", "4i", 0.4024, 0, 0.6022], ["Sn", "2a", 0, 0, 0], ["Se", "2c", 0, 0, 0.5], ["Se", "4i", 0.2011, 0, 0.3041], ["Se", "4i", 0.3966, 0, 0.1022]], "relaxed_in": "r²SCAN+rVV10", "starting_structure": "a calculated one from the Alexandria database"}, "ground_state": {"method": "r²SCAN+rVV10", "program": "dft", "energy_above_hull_meV_per_atom": 30, "magnetic_order": "none"}, "notes_on_the_results": {"notes": ["Every transition is moved up by 0.47 eV, which makes the least direct gap 2.80 eV, as in HSE06. The band gap in HSE06 is 2.50 eV, and without phonons nothing is absorbed between the two.", "The transition across r²SCAN+rVV10's least direct gap, at the zone-boundary point k = (1, 0, 0), is forbidden or nearly so: its Kane energy 2|p|²/m is under 0.01 eV. The first transition at that point whose mean Kane energy is 1 eV or more lies 1.29 eV higher.", "Some polarisation reaches 1 per μm at 2.85 eV, and at 3.29 eV all of them do, a spread of 0.45 eV. The first polarisation lies at 25° from a and the last along b, 90° apart.", "Up to 10 eV, the mean ε₂, smoothed, has a peak of 16 at 5.1 eV.", "The mean index rises by 0.1766 from 656 to 486 nm, for an Abbe number of 9.8, which doesn't count, since with phonons the crystal would absorb some of that light across its indirect gap.", "Sunlight (AM1.5G) offers 6.2 mA/cm² above the band gap of 2.50 eV, of which a film 500 nm thick on a mirror, with no reflection at its front, absorbs 2.2 by direct transitions. With only the radiative loss of a perfect absorber with that gap, a film's efficiency would be 4.5%."]}, "run_times": {"this_property": ["HSE06 single point with band energies (10 atoms, 36 k-points, bands at 6 k-points): 25 s on 16 vCPUs (AMD EPYC).", "r²SCAN+rVV10 single point with independent-particle optics, 2 runs (10 atoms, 81 k-points): 30 s (1 k-point for the optics, 39 empty bands) and 16 min (68 empty bands) on 4 vCPUs (AMD EPYC).", "Together these used 72 vCPU-minutes."]}}